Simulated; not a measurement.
{"formula": "Hf2NbPd", "space_group": "P4/mmm", "property": "plasma frequency and Fermi velocity", "method": {"name": "r²SCAN", "program": "The DFT code and BoltzTraP2 26.3.1", "known_error": "In our tests on 28 metals, its plasma frequencies missed the measured ones by 13% in the median and were mostly too high, most of all in the magnets Fe and FeSn, at 1.7 and 2.6 times the measured."}, "notes": ["BoltzTraP2 interpolated the bands from 252 irreducible k-points. The sums over the Fermi surface are at 300 K, without spin–orbit coupling. The plasma frequency is Drude's, unscreened. All electrons are taken to have one mean free path λ, which isn't calculated. Correlations that make electrons heavier are left out."], "structure": {"cell": {"a": 3.335, "c": 6.776}, "sites": [["Hf", "2g", 0, 0, 0.2528], ["Nb", "1c", 0.5, 0.5, 0], ["Pd", "1d", 0.5, 0.5, 0.5]], "relaxed_in": "r²SCAN", "starting_structure": "a calculated one from the Alexandria database"}, "values": {"plasma_frequency_eV": 5.27, "rms_fermi_velocity_1e5_m_per_s": 4.98, "resistivity_times_mean_free_path_1e-16_ohm_m2": 9.23, "lowest_plasma_frequency_eV": 3.96, "highest_plasma_frequency_eV": 5.81, "resistivity_times_mean_free_path_along_best_axis_1e-16_ohm_m2": 7.69, "resistivity_times_mean_free_path_along_worst_axis_1e-16_ohm_m2": 15.4}, "ground_state": {"method": "r²SCAN", "program": "dft", "energy_above_hull_meV_per_atom": 44, "magnetic_order": "none"}, "notes_on_the_results": {"notes": ["The plasma frequency is 5.81 eV in the ab plane and 3.96 along c, with a root mean square of 5.27. On their own k-mesh, these sums have 0.81 states per eV and atom at the Fermi level.", "The resistivity times λ is 7.69 × 10⁻¹⁶ Ω m² in the ab plane and 15.4 along c, with a harmonic mean of 9.23."]}, "run_times": {"this_property": ["r²SCAN single point with band energies, 3 runs (4 atoms, 576 k-points): from 12 s (bands at 105 k-points) to 17 s (bands at 252 k-points) on 4 vCPUs (AMD EPYC), summing to 44 s.", "BoltzTraP2, band interpolation and Boltzmann transport, 2 runs (4 atoms, 5 bands): 5 s (105 irreducible k-points) and 6 s (252 irreducible k-points) on 4 vCPUs (Intel Xeon).", "Together these used 3.7 vCPU-minutes."]}}